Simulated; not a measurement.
{"formula": "Mg2SnO4", "space_group": "Fd-3m", "property": "large polarons", "method": {"name": "r²SCAN, by Fröhlich's model and Feynman's solution of it, from the band masses, the Born charges and the vibrations at Γ", "program": "dft", "known_error": "In our tests on six simple semiconductors and halides, the electrons' coupling lay within 20% of the value that follows from measurements in five (listed by Devreese, arXiv:cond-mat/0004497) and was half of it in CuCl (whose measured phonon we took from memory), and holes, edges of d or f bands and compounds of Pb, Bi or Po weren't tested."}, "notes": ["Spin–orbit coupling is left out. Where an edge is made of the levels of Sn, other than s levels, it can change that carrier's mass severalfold, and the other values change with the mass.", "Masses are in electron masses, at the polar phonons' energy from each band edge, and α is the Fröhlich coupling. The model leaves out short-range forces, which can trap a carrier whatever its α.", "The remaining notes are on the crystal's structure and ground state.", "The gap in r²SCAN is typically 20 to 30% too narrow, by our tests."], "caution": "Some of these results are doubtful; see the notes after them.", "structure": {"origin_choice": 2, "cell": {"a": 8.572}, "sites": [["Mg", "16c", 0, 0, 0], ["Sn", "8b", 0.375, 0.375, 0.375], ["O", "32e", 0.2424, 0.2424, 0.2424]], "relaxed_in": "r²SCAN", "starting_structure": "a calculated one from the Alexandria database"}, "values": {"electron_frohlich_coupling": 1.36, "electron_polaron_binding_meV": 103, "electron_polaron_mass_m_e": 0.4, "hole_frohlich_coupling": 3.76, "hole_polaron_binding_meV": 293, "hole_polaron_mass_m_e": 7.2, "mean_longitudinal_polar_phonon_meV": 74}, "ground_state": {"method": "r²SCAN", "program": "dft", "energy_above_hull_meV_per_atom": 37, "magnetic_order": "none"}, "notes_on_the_results": {"notes": ["ε∞ is 3.51 and ε₀ is 9.20, and 1/ε∞ − 1/ε₀, as a mean over directions, is 0.176. The longitudinal polar modes that screen most lie between 62 and 92 meV.", "Electrons, at Γ: the conductivity mass is 0.31, and α uses ⟨√m⟩² = 0.31. Summed over the polar modes, α is 1.36, and with a mean phonon of 74 meV the length √(ħ/2mω) is 12.8 Å. The polaron is bound by 103 meV, and its mass is 0.40.", "Holes, at Γ: the conductivity mass is 2.8, and α uses ⟨√m⟩² = 2.4, over 3 bands. Summed over the polar modes, α is 3.76, and with a mean phonon of 74 meV the length √(ħ/2mω) is 4.6 Å. The polaron is bound by 293 meV, and its mass is 7.2. The bands' mixing, which is left out, would make the polaron heavier. By direction and band, the masses run from about 0.32 to 9.8 or more, so one mass stands for them only roughly. So heavy a carrier, with so short a length, may really be a small polaron, which this model doesn't describe.", "The remaining notes are on the crystal's structure and ground state.", "The crystal lies 37 meV per atom above another structure of this formula, one from Alexandria in space group P4_122."]}, "run_times": {"this_property": ["r²SCAN DFPT Γ-point phonons, permittivity and Born charges with their ground state (14 atoms, 5×5×5 k-mesh, further k-points of its own for the field's response): 21 s on 16 vCPUs (AMD EPYC).", "r²SCAN single point with band energies (14 atoms, 4×4×4 k-mesh, bands at 49 k-points): 10 s on 4 vCPUs (AMD EPYC).", "Together these used 6.3 vCPU-minutes."]}}